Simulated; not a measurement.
{"formula": "NaCeP2Se6", "space_group": "P2_1/c", "property": "relaxed structure and ground state", "method": {"name": "vdW-DF3-opt2", "program": "VASP 6.6.1", "in_general": "The crystal is relaxed with density functional theory in VASP, a plane-wave PAW code, using vdW-DF3-opt2, a nonlocal van der Waals functional, with spin. DFT starts from a learned potential's guess (PET-MAD or PET-OMat) where that lies near the starting structure, and from the starting structure too where the guess goes far. A few collinear magnetic orders are tried wherever a moment survives, and the relaxation keeps the starting symmetry unless such an order lowers it. All this is at 0 K, for perfectly ordered crystals, without zero-point energy, spin–orbit coupling or a Hubbard U. VASP gives the energies, forces and stresses, and our own optimiser moves the atoms and the cell, with the stress corrected for the finite cutoff.", "caveats": ["A partly filled f shell can have several states, which VASP didn't search, so this one may not be the lowest. We haven't tested this functional against measurements on such crystals."]}, "notes": ["Ce's 4f electrons are in the valence. Functionals often place such levels poorly, and we haven't tested vdW-DF3-opt2 on them.", "A partly filled f shell can have several states, which VASP didn't search, so this one may not be the lowest. We haven't tested this functional against measurements on such crystals."], "caution": "Some of these results are doubtful; see the notes after them.", "values": {"volume_Å3_per_atom": 25.0, "density_g_per_cm3": 4.64, "formation_energy_eV_per_atom": -0.734, "band_gap_eV": 0.18, "least_direct_gap_eV": 0.18, "magnetic_order": "ferromagnetic", "net_spin_moment_μB_per_formula_unit": 1.0, "largest_atomic_spin_moment_μB": 0.98}, "structure": {"cell": {"a": 12.08, "b": 7.656, "c": 11.648, "beta": 111.86}, "sites": [["Na", "4e", 0.1421, 0.1063, 0.3751], ["Ce", "4e", 0.3426, 0.6075, 0.5868], ["P", "4e", 0.1917, 0.6136, 0.2463], ["P", "4e", 0.3198, 0.1, 0.7481], ["Se", "4e", 0.0841, 0.5002, 0.3437], ["Se", "4e", 0.1113, 0.7047, 0.0523], ["Se", "4e", 0.2025, 0.2055, 0.1226], ["Se", "4e", 0.3102, 0.674, 0.852], ["Se", "4e", 0.4084, 0.1997, 0.9405], ["Se", "4e", 0.4518, 0.53, 0.1826]], "relaxed_in": "vdW-DF3-opt2", "starting_structure": "a measured one from the Crystallography Open Database", "before_relaxation": {"space_group": "P2_1/c", "cell": {"a": 12.142, "b": 7.698, "c": 11.74, "beta": 111.55}, "sites": [["Na", "4e", 0.1402, 0.1071, 0.3767], ["Ce", "4e", 0.3431, 0.6059, 0.5885], ["P", "4e", 0.1934, 0.6123, 0.249], ["P", "4e", 0.3186, 0.0991, 0.7478], ["Se", "4e", 0.0863, 0.5017, 0.3432], ["Se", "4e", 0.1132, 0.7015, 0.0594], ["Se", "4e", 0.2031, 0.2074, 0.1269], ["Se", "4e", 0.3101, 0.6794, 0.8541], ["Se", "4e", 0.4062, 0.1951, 0.9365], ["Se", "4e", 0.4485, 0.5257, 0.182]]}}, "measured": ["Measured at an unlisted temperature: a = 12.142 Å, b = 7.698 Å, c = 11.740 Å and β = 111.55° (Aitken et al., Inorganic Chemistry, 2001; COD 4317421). The relaxed volume is 2.0% smaller. In the measured cell, the relaxed fractional coordinates put every atom within 0.09 Å of its measured place."], "notes_on_the_results": {"notes": ["Relaxed NaCeP₂Se₆: space group P2_1/c, 40 atoms in the primitive cell, 25.00 Å³ per atom, 4.64 g/cm³", "Neighbours: Na has 8 Se at 3.03 to 3.55 Å [1 more Se at 4.24 Å]. Ce has 9 Se at 3.03 to 3.44 Å. P1 and P2 have 3 Se at 2.20 to 2.24 Å and 1 P at 2.25 Å. Se1 has 1 P at 2.20 Å, 2 Na at 3.07 and 3.09 Å and 1 Ce at 3.44 Å. Se2 and Se3 have 1 P at 2.20 to 2.21 Å, 1 Ce at 3.03 to 3.05 Å and 2 Na at 3.06 to 3.55 Å. Se4 and Se5 have 1 P at 2.21 to 2.23 Å, 1 Na at 3.03 to 3.36 Å and 2 Ce at 3.10 to 3.30 Å. Se6 has 1 P at 2.24 Å and 2 Ce at 3.09 and 3.10 Å. The shortest Ce–P distance is 3.70 Å and Na–P 3.74 Å.", "Formation energy: −0.734 eV per atom, from bcc Na (space group Im-3m), fcc Ce (space group Fm-3m), black P (space group Cmce; measured enthalpies usually start from red P or else from white P, which lies higher) and trigonal Se (space group P3_121).", "Magnetism: undecided, since the lowest states are too close to rank with confidence. One has opposed spins and no net moment, and the results here are for another, which is ferromagnetic, with a net moment of 1.00 μB per formula unit (μ₀M = 0.047 T). The pairs that Se bridges at over 140° are Ce–Se–Ce at 6.22 Å (153°). The moments within atomic spheres, whose radii are about 0.4 of each atom's shortest bond and so grow with it, are Ce 0.98 μB.", "This is the lowest state found from eight collinear starts. On the structure relaxed from parallel spins, rougher runs with fewer k-points give the states these energies in meV per Ce, by the share of Ce–Ce pairs that are opposed: none at 5.19 Å, none at 5.73 Å, none at 6.22 Å and all at 7.93 Å, −0.2; parallel, 0; none at 5.19 Å, half at 5.73 Å, half at 6.22 Å and none at 7.93 Å, +0.6; all at 5.19 Å, none at 5.73 Å, all at 6.22 Å and all at 7.93 Å, +0.9. The differences below zero are too small for those runs to tell, and weren't followed up. The list leaves out further states, from +1.2 up.", "Band gap (vdW-DF3-opt2): 0.18 eV, direct, at a point near k = (0, 0.31, 0). Both edges belong to the majority spin. The valence bands are as high at a point near k = (0.5, 0.17, 0), to within 0.01 eV. Here k is in the reciprocal axes of the conventional cell."]}, "run_times": {"this_calculation": ["The learned potential PET-MAD, first guess at the structure, which DFT may not use (40 atoms): 13 s on 4 vCPUs (Intel Xeon).", "VASP, vdW-DF3-opt2 single point, 14 runs: from 2.7 min (40 atoms, 12 k-points, light settings) to 41 min (80 atoms, 6 k-points, spin-polarised, light settings) on 32 vCPUs, summing to 3.4 h.", "The learned potential PET-OMat, finite-difference Hessian to precondition DFT's relaxation (40 atoms): 14 s on 4 vCPUs (AMD EPYC).", "VASP, vdW-DF3-opt2 relaxation (40 atoms, 12 k-points, spin-polarised, 6 steps): 71 min on 32 vCPUs (Intel Xeon).", "VASP, vdW-DF3-opt2 single point with band energies (40 atoms, 24 k-points, bands at 94 k-points, spin-polarised): 51 min on 32 vCPUs (AMD EPYC).", "Together these used 175 vCPU-hours."]}}